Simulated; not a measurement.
{"formula": "GdAsO3", "space_group": "P2_1/c", "property": "relaxed structure and formation energy", "method": {"name": "r²SCAN", "program": "dft", "known_error": "On oxides and halides in our tests, it missed measured formation enthalpies by 0.07 eV per atom and volumes by 1% on average. Its competing phases and elements may have used any of our builds. Put on one zero, their energies agreed within 0.13 meV per atom in nine of ten, but about one magnetic run in fifty ended in another state."}, "notes": ["A learned potential took the relaxation's first steps, and DFT finished it. No distortion of lower symmetry was looked for, except any that an order of spins or orbitals brings, so the crystal may be unstable against one.", "The hull is built from a list of measured and predicted phases of these elements, in the same method. Most of those were relaxed by a learned potential and then loosely by DFT, which in a few left the potential's cell as it was.", "A label such as O1 counts that element's sites, in the structure's order.", "The gap in r²SCAN is typically 20 to 30% too narrow, by our tests.", "r²SCAN can choose the wrong magnetic order, or give one to a crystal that really has none."], "caution": "Some of these results are doubtful; see the notes after them.", "values": {"formation_energy_eV_per_atom": -2.55, "energy_above_hull_meV_per_atom": 43, "cohesive_energy_eV_per_atom": 5.63, "band_gap_eV": 3.0, "gap_is_direct": false, "least_direct_gap_eV": 3.16, "density_g_per_cm3": 7.17, "volume_Å3_per_atom": 12.98, "magnetic_order": "ferromagnetic", "kind_of_order_is_decided_in_this_method": false, "net_moment_μB_per_formula_unit": 7.0, "dimensions_of_bonding": 3, "is_polar": false, "nearest_neighbours_Å": {"As–O": 1.76, "Gd–O": 2.39}, "neighbours": {"Gd": "9 O (8 at 2.39 to 2.66 and 1 at 3.09 Å) and 1 As at 3.11 Å [1 more As at 3.22 Å]", "As": "3 O (1 at 1.76 and 2 at 1.77 Å) and 1 Gd at 3.11 Å", "O1": "1 As at 1.76 Å and 3 Gd (1 at 2.51, 1 at 2.62 and 1 at 3.09 Å)", "O2": "1 As at 1.77 Å and 3 Gd (1 at 2.39, 1 at 2.50 and 1 at 2.66 Å)", "O3": "1 As at 1.77 Å and 3 Gd (2 at 2.44 and 1 at 2.55 Å)"}, "lowest_mixture_of_other_formulas": [{"formula": "GdAsO4", "space_group": "I4_1/a", "share_of_atoms": 0.72, "formation_energy_eV_per_atom": -2.568, "structure_is_from": "the Materials Project"}, {"formula": "Gd2O3", "space_group": "Ia-3", "share_of_atoms": 0.2, "formation_energy_eV_per_atom": -3.722, "structure_is_from": "the Materials Project"}, {"formula": "As", "share_of_atoms": 0.08}], "energy_above_that_mixture_meV_per_atom": 43}, "structure": {"cell": {"a": 4.305, "b": 11.526, "c": 6.706, "beta": 128.72}, "sites": [["Gd", "4e", 0.2777, 0.1506, 0.2219], ["As", "4e", 0.278, 0.0706, 0.7425], ["O", "4e", -0.1009, 0.0559, 0.7701], ["O", "4e", 0.0599, 0.1709, 0.4885], ["O", "4e", 0.4373, 0.6754, 0.513]], "relaxed_in": "r²SCAN", "before_relaxation": {"source": "a calculated one from the Alexandria database", "space_group": "P2_1/c", "cell": {"a": 4.537, "b": 11.443, "c": 6.643, "beta": 121.05}, "sites": [["Gd", "4e", 0.1503, 0.1564, 0.1495], ["As", "4e", 0.33, 0.0641, 0.7327], ["O", "4e", 0.019, 0.0439, 0.82], ["O", "4e", 0.0966, 0.1585, 0.481], ["O", "4e", 0.4486, 0.6823, 0.5586]]}}, "notes_on_the_results": {"notes": ["The lowest orders that were compared lie within 1 meV per magnetic atom of each other, so in this method the crystal would order only below about 10 K, if at all, unless other pairs of spins couple more strongly.", "The crystal's relaxation moved far from the starting structure.", "Through its 9 O, Gd shares edges with 8 Gd and 3 As, and corners with 2 Gd and 3 As. Through its 3 O, As shares edges with 3 Gd, and corners with 3 Gd.", "The formation energy is relative to ferromagnetic hcp Gd, black As (not its usual form) and O₂ molecules.", "Another structure of this formula, one built by analogy with a form of LaAsO₃, in space group P2_1/m, lies 1 meV per atom below the crystal, which counts as a tie, and has nearly the same volume.", "The magnetic order is undecided, since the lowest states are too close to rank with confidence.", "The gap depends on the order: in r²SCAN and on the same k-points, another state, with opposed spins and no net moment, has a gap that is 0.08 eV wider.", "The band gap runs from the top of the valence bands at the zone-boundary point k = (0.5, 0, 0) in the majority spin to the bottom of the conduction bands at a point near k = (0.43, 0.06, −0.27) in the other. The least direct gap within one spin lies at a point near k = (0.49, 0.04, −0.82). Here k is in the reciprocal axes of the conventional cell."]}, "run_times": {"relaxation_and_ground_state": ["The learned potential PET-OMat, first guess at the structure, which DFT may not use (20 atoms): 10 s on 4 vCPUs (AMD EPYC).", "r²SCAN single point, 9 runs (20 atoms, spin-polarised): from 20 s (24 k-points, light settings) to 40 s (30 k-points) on 4 vCPUs (Intel Xeon), summing to 4.4 min.", "r²SCAN single point, 17 runs (spin-polarised): from 7 s (40 atoms, 12 k-points, light settings) to 52 s (20 atoms, 168 k-points) on 16 vCPUs, summing to 5.8 min.", "r²SCAN relaxation, 4 runs (20 atoms, spin-polarised): from 27 s (36 k-points, 2 steps) to 57 s (30 k-points, 13 steps) on 16 vCPUs, summing to 2.6 min.", "r²SCAN single point with band energies, 3 runs (20 atoms, 168 k-points, spin-polarised): from 41 s (bands at 17 k-points) to 85 s (bands at 111 k-points) on 16 vCPUs (Intel Xeon), summing to 3.4 min.", "Together these used 3.4 vCPU-hours."]}}